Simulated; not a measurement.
{"material": "amorphous C₅₁Si₄₉ at 2.469 g/cm³", "nominal_atomic_percent": {"C": 51.0, "Si": 49.0}, "how_its_cells_were_made": "Learned potentials (NEPs) cooled 6 melts of about 100 atoms (starting temperature 3700 to 4200 K) at 8.1 to 37 K/ps, at the stated density. Of several coolings of each, the amorphous one of lowest energy was annealed by the learned potential PET-MAD. The amorphous ones were 3 from the NEP fitted to PBEsol. VASP, in r²SCAN+rVV10 without spin, then relaxed each glass's atoms at 0 K. Springs hindered gas molecules from forming while it was hot. The density is an input. So fast a quench leaves far more dangling bonds than a real film has, and the composition may really crystallise or unmix.", "cell": "Number 1 of 3. One cell's values scatter about the glass's.", "atoms_in_the_cell": {"C": 51, "Si": 49}, "structure": {"method": "A learned potential's quench, last relaxed in r²SCAN+rVV10 by our DFT code.", "cubic_cell_side_angstrom": 11.018, "positions_angstrom": {"C": [[1.02, 1.11, 9.21], [6.0, 4.63, 10.8], [5.09, 6.59, 2.45], [10.81, 0.79, 2.47], [4.15, 4.89, 7.83], [8.43, 10.75, 4.49], [3.64, 3.74, 1.67], [5.38, 7.0, 5.69], [8.38, 0.44, 7.29], [1.54, 3.15, 4.16], [3.14, 1.96, 6.69], [7.08, 5.51, 7.96], [5.32, 10.56, 5.89], [0.7, 3.11, 0.72], [6.55, 2.22, 5.42], [6.17, 2.99, 6.49], [4.41, 10.97, 9.08], [10.01, 6.39, 7.66], [9.34, 4.61, 9.96], [5.09, 9.31, 0.22], [9.19, 3.32, 7.15], [8.51, 8.19, 3.55], [7.37, 9.97, 9.33], [8.53, 2.54, 0.99], [7.89, 8.43, 6.61], [9.6, 1.15, 10.01], [9.54, 2.89, 3.79], [3.3, 2.73, 9.79], [0.12, 6.87, 10.63], [2.32, 10.92, 4.23], [0.09, 0.88, 5.74], [5.69, 9.94, 2.82], [8.43, 7.21, 10.4], [6.75, 2.3, 9.27], [1.08, 4.04, 7.72], [1.83, 7.08, 7.93], [4.44, 4.29, 4.64], [6.59, 3.89, 2.67], [2.24, 10.02, 7.19], [10.14, 9.31, 8.99], [10.6, 1.25, 9.02], [8.06, 10.32, 1.16], [8.66, 5.65, 5.12], [10.88, 8.7, 5.76], [9.18, 5.41, 2.02], [5.57, 1.43, 0.54], [2.33, 8.99, 9.83], [2.74, 5.51, 10.19], [2.69, 0.54, 1.0], [4.98, 8.19, 8.05], [4.37, 1.71, 3.43]], "Si": [[0.39, 7.17, 6.67], [5.59, 9.44, 9.35], [7.22, 0.49, 5.77], [6.83, 2.82, 0.09], [1.03, 10.05, 8.82], [0.21, 2.75, 2.77], [10.24, 4.58, 8.21], [7.53, 5.6, 9.81], [9.08, 8.93, 5.13], [2.1, 2.46, 8.21], [9.68, 6.04, 0.34], [1.81, 1.71, 10.84], [8.76, 6.45, 3.44], [1.74, 7.17, 10.0], [9.91, 1.51, 7.17], [8.42, 3.74, 2.45], [7.85, 0.8, 9.06], [3.04, 8.49, 8.04], [5.7, 2.94, 3.94], [4.12, 1.82, 1.62], [8.58, 9.64, 7.88], [2.33, 4.16, 0.38], [4.31, 4.5, 9.7], [10.04, 7.46, 9.28], [8.31, 6.52, 6.79], [3.47, 10.17, 10.68], [4.47, 10.93, 4.12], [4.97, 1.57, 9.76], [5.37, 4.87, 1.6], [9.88, 3.14, 10.88], [8.42, 9.13, 10.6], [5.36, 6.32, 7.43], [9.28, 0.79, 0.98], [5.89, 8.66, 6.36], [9.85, 0.97, 4.18], [3.83, 0.16, 7.21], [7.76, 9.72, 3.01], [7.35, 3.5, 7.81], [1.8, 1.59, 5.23], [5.04, 6.06, 4.26], [1.05, 10.11, 5.7], [4.4, 3.61, 6.43], [6.12, 10.7, 1.08], [5.18, 8.33, 1.89], [0.84, 4.57, 5.66], [1.57, 0.2, 2.54], [3.27, 3.38, 3.52], [9.5, 4.03, 5.36], [2.35, 5.35, 8.24]]}}, "density": {"method": "It's an input.", "g_per_cm3": 2.47}, "pressure": {"method": "The static pressure at that density, in r²SCAN+rVV10 by our DFT code.", "known_error": "It was within 1.5 GPa of VASP's in 19 films. It depends on the quench, and isn't a prediction of a deposited film's stress.", "caution": "Some of these results are doubtful; see the notes after them.", "gpa": -13.9, "notes_on_the_results": {"caution": ["At this density the quenched network is strongly stretched, so the values below aren't those of a film that is free of stress."]}}, "thermal_conductivity": {"method": "Calculated by the harmonic theory of Allen and Feldman, in r²SCAN+rVV10 without spin, by our plane-wave PAW DFT code. That relaxed the cell's atoms again at its volume, to 0.003 eV/Å, and found its force constants by perturbation theory, at 500 eV and the k-point (¼, ¼, ¼). They were interpolated to 4×4×4 wavevectors. The long-ranged forces of the Born charges are left out in this cell, where the filled and empty levels at that k-point, which may be a defect's, lie within 0.5 eV, and the levels there are smeared by 0.05 eV. A mode's diffusivity sums its couplings to the others by the heat flux, and we gave that sum's delta function a Gaussian's standard deviation of 1.6 meV, which is four spacings of the lower half of the modes. The modes have Bose–Einstein statistics, and the structure is frozen at every temperature. Anharmonicity, the long free paths of sound waves, any electrons' heat and a film's interfaces are left out.", "known_error": "It failed its check, and can read far too low. For 17 films of silicon nitride, silicon and carbon at room temperature, it gave a median 0.7 of the measured value, and 0.4 to 1.0 for eight in ten. It told them apart no better than one constant does. Hydrogenated silicon came out at a third of the measured value, and a bulk diamond-like carbon at under a tenth. Three carbon films read 0.8 to 1.5 at room temperature, and 0.4 to 0.9 at 100 K.", "cautions": ["Some of these results are doubtful; see the notes after them."], "at_300_k_w_per_m_k": 1.23, "along_x_y_and_z_at_300_k_w_per_m_k": [1.16, 1.27, 1.27], "by_temperature_w_per_m_k": {"100 K": 0.516, "150 K": 0.807, "200 K": 1.01, "250 K": 1.14, "300 K": 1.23, "400 K": 1.34, "500 K": 1.4, "600 K": 1.43}, "notes_on_the_results": {"cautions": ["In this cell, halving or doubling the Gaussian changes the value at 300 K by 12%.", "In this cell, halving or doubling the Gaussian changes the value at 100 K by 24%."]}}, "notes_on_the_results": {"remarks": ["3 of the 6 melts ended with crystallites or stacked layers, and are left out."]}, "run_times": ["r²SCAN+rVV10 relaxation, perturbation theory and Allen–Feldman sums in our DFT code (100 atoms): 471 s on 16 vCPUs (AMD EPYC)."]}